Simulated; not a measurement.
{"formula": "Ce3WO6Cl3", "space_group": "P6_3/m", "property": "relaxed structure and formation energy", "method": {"name": "r²SCAN+U (U = 1 eV on Ce and 3 eV on W)", "program": "dft", "known_error": "On oxides and halides of Ce and uranium in our tests, it missed measured formation enthalpies by 0.04 eV per atom on average."}, "notes": ["A learned potential took the relaxation's first steps, and DFT finished it. No distortion of lower symmetry was looked for, except any that an order of spins or orbitals brings, so the crystal may be unstable against one.", "The values with spin–orbit coupling rest on a further run, with no atom moved and the spins started along c. All the others leave it out.", "The hull is built from a list of measured and predicted phases of these elements, in the same method. Most of those were relaxed by a learned potential and then loosely by DFT, which in a few left the potential's cell as it was.", "The energies of the metals with a U, and of O₂, F₂ and Cl₂, each have a shift that is fitted to measured formation enthalpies.", "The formation energy is relative to Ce's fitted energy, W's fitted energy, O₂'s fitted energy and Cl₂'s fitted energy.", "Our list of phases has no other structure of this formula, so none was compared.", "The relaxed crystal is itself among the listed phases, one from the Materials Project.", "The formation energy isn't corrected for spin–orbit coupling.", "In our tests on UO₂, CeO₂ and CeF₃, the gap in r²SCAN+U was about 1 to 3 eV too narrow (against the measured gaps in Chen and Kaltsoyannis, J. Phys. Chem. C 126, 11426, 2022; Lukens et al., Chemical Science, 2023; and Itoh et al., Journal of Luminescence, 2009).", "r²SCAN+U can choose the wrong magnetic order, or give one to a crystal that really has none."], "caution": "Some of these results are doubtful; see the notes after them.", "structure": {"cell": {"a": 9.39, "c": 5.413}, "sites": [["Ce", "6h", 0.406, 0.0892, 0.25], ["W", "2c", "1/3", "2/3", 0.25], ["O", "12i", 0.1621, 0.5274, 0.0216], ["Cl", "6h", 0.0478, 0.8055, 0.25]], "relaxed_in": "r²SCAN+U (U = 1 eV on Ce and 3 eV on W)", "before_relaxation": {"source": "a calculated one from the Materials Project", "space_group": "P6_3/m", "cell": {"a": 9.374, "c": 5.408}, "sites": [["Ce", "6h", 0.4061, 0.0891, 0.25], ["W", "2c", "1/3", "2/3", 0.25], ["O", "12i", 0.1612, 0.5269, 0.0203], ["Cl", "6h", 0.0481, 0.8057, 0.25]]}}, "values": {"formation_energy_eV_per_atom": -3.175, "energy_above_hull_meV_per_atom": 0, "band_gap_eV": 1.51, "gap_is_direct": false, "least_direct_gap_eV": 1.52, "density_g_per_cm3": 6.48, "volume_Å3_per_atom": 15.9, "magnetic_order": "ferromagnetic", "kind_of_order_is_decided_in_this_method": false, "net_moment_μB_per_formula_unit": 3.0, "band_gap_with_spin_orbit_eV": 1.45, "dimensions_of_bonding": 3, "is_polar": false, "nearest_neighbours_Å": {"W–O": 1.93, "Ce–O": 2.4, "Ce–Cl": 2.98}, "neighbours": {"Ce": "6 O (2 at 2.40, 2 at 2.52 and 2 at 2.69 Å) and 4 Cl (1 at 2.98, 2 at 3.04 and 1 at 3.07 Å)", "W": "6 O at 1.93 Å [WO₆ trigonal prism]", "O": "1 W at 1.93 Å and 3 Ce (1 at 2.40, 1 at 2.52 and 1 at 2.69 Å)", "Cl": "4 Ce (1 at 2.98, 2 at 3.04 and 1 at 3.07 Å)"}, "shortest_distances_of_other_pairs_Å": {"Ce–W": 3.6}, "lowest_mixture_of_other_formulas": [{"formula": "CeWO4Cl", "space_group": "P2_1/c", "share_of_atoms": 0.538, "formation_energy_eV_per_atom": -2.819}, {"formula": "CeOCl", "space_group": "P4/nmm", "share_of_atoms": 0.462, "formation_energy_eV_per_atom": -3.513, "structure_is_from": "the Materials Project"}], "energy_above_that_mixture_meV_per_atom": -36}, "notes_on_the_results": {"notes": ["The lowest orders that were compared lie within 1 meV per magnetic atom of each other, so in this method the crystal would order only below about 10 K, if at all, unless other pairs of spins couple more strongly.", "Through its 6 O and 4 Cl, Ce shares faces with 4 Ce, edges with 4 Ce and 3 W, and corners with 4 Ce. Through its 6 O, W shares edges with 9 Ce.", "The magnetic order is undecided, since the lowest states are too close to rank with confidence.", "An order of the f orbitals shifts atoms by up to 0.01 Å, which is averaged out in the structure that is given.", "Occupations of the f and d shells' natural orbitals, out of 1 for each spin, with U = 1 eV on Ce and 3 eV on W: Ce, majority 0.99, 0.04, 0.02 × 2, 0.01 × 3 and minority 0.03, 0.02, 0.01 × 5; W, 0.39 × 2, 0.36 × 2, 0.28 in both spins.", "The electrons with a U may settle in several states, and this is the lowest that a search found in this cell. The orbitals with a U have less symmetry than the starting structure, and the atoms were free to follow. The moment on Ce is the spin alone, without the orbital moment, which opposes the spin and is usually larger.", "The band gap is indirect, from a point near k = (0.33, 0.33, 0.48) to M. Both edges of the gap belong to the majority spin. The least direct gap within one spin lies at M. Here k is in the reciprocal axes of the conventional cell."]}, "run_times": {"relaxation_and_ground_state": ["The learned potential PET-MAD, first guess at the structure, which DFT may not use (26 atoms): 13 s on 4 vCPUs (Intel Xeon).", "r²SCAN+U single point, 5 runs (26 atoms): from 68 s (16 k-points, spin-polarised, light settings) to 3.6 min (45 k-points, spin-polarised) on 4 vCPUs (Intel Xeon), summing to 9.6 min.", "r²SCAN+U single point, 16 runs (spin-polarised): from 39 s (26 atoms, 36 k-points, light settings) to 3.8 min (26 atoms, 36 k-points) on 16 vCPUs (Intel Xeon), summing to 26 min.", "r²SCAN+U search for the lowest filling of the orbitals, 3 runs (26 atoms, spin-polarised, light settings): from 85 s to 6.1 min (both of those: 9 k-points) on 4 vCPUs (Intel Xeon), summing to 11 min.", "r²SCAN+U relaxation, 7 runs (26 atoms, spin-polarised): from 2.2 min (45 k-points, 4 steps) to 16 min (112 k-points, 2 steps) on 16 vCPUs (Intel Xeon), summing to 56 min.", "r²SCAN+U single point with band energies, 4 runs (26 atoms, spin-polarised): from 39 s (18 k-points, bands at 11 k-points) to 2.1 min (112 k-points, bands at 33 k-points) on 16 vCPUs (Intel Xeon), summing to 6.2 min.", "r²SCAN+U+SOC single point with band energies (26 atoms, 18 k-points, bands at 11 k-points): 7.4 min on 16 vCPUs (Intel Xeon).", "Together these used 27 vCPU-hours."]}}